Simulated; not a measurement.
{"formula": "Ba2BiSbO6", "space_group": "C2/m", "property": "point defect", "of": {"defect": "F on O's site", "site": ["O", "8j", 0.0294, 0.2666, 0.2999]}, "method": {"name": "HSE06 supercell at one k-point, with the atoms held where r²SCAN left them after a search in PBEsol, and corrected for its size", "program": "VASP 6.6.1, with our DFT code for the band gap and the permittivities, and pydefect 0.10.1 for the correction", "known_error": "Twenty donors' levels were 0.13 eV from measured ones on average, but the eight deeper than 0.1 eV were 0.3 off and the worst 1.2."}, "notes": ["Charges from +1 to −1 were calculated, in a supercell of 60 atoms whose images lie 10.5 Å apart. There, at one mean-value k-point, away from Γ, VASP relaxed twelve defect structures with PBEsol, and then, with r²SCAN, the best at each charge that the defect held. A relaxation stops, often at its first step in the second functional, once it is predicted to gain under 4 meV more in the first or 8 meV in the second, and that gain is counted. One that runs out of steps may have up to 50 meV left. The size correction (after Kumagai and Oba) uses a static permittivity of 28 to 32 by axis. Of two sites it is on the one that is lowest at a charge of +1, by 0.00 eV in PBEsol. Its other charges were started only there, and on another site its levels may differ.", "Only the nearest neighbours are listed, so longer bonds may be left out.", "In such a compound of Bi, HSE06's gap may be too wide as well as too narrow, and the levels' depths err with it.", "The remaining notes are on the crystal's structure and ground state.", "With spin–orbit coupling a gap in r²SCAN is usually too narrow, so it needn't be nearer the real one than the gap without."], "structure": {"cell": {"a": 10.465, "b": 6.041, "c": 6.094, "beta": 125.32}, "sites": [["Ba", "4i", 0.2489, 0, 0.7459], ["Bi", "2a", 0, 0, 0], ["Sb", "2d", 0, 0.5, 0.5], ["O", "4i", 0.2692, 0, 0.2141], ["O", "8j", 0.0294, 0.2666, 0.2999]], "relaxed_in": "r²SCAN", "starting_structure": "a measured one from the Crystallography Open Database"}, "values": {"host_band_gap_eV": 2.81, "stable_charges": [1, -1], "transition_levels": [{"charges": "+1/-1", "above_valence_band_eV": 2.4, "below_conduction_band_eV": 0.41}]}, "ground_state": {"method": "r²SCAN", "program": "our DFT code", "energy_above_hull_meV_per_atom": 0, "magnetic_order": "none"}, "notes_on_the_results": {"notes": ["VASP then ran HSE06 on three of the defect's structures and on the perfect cell, with the atoms held. Those are the states that were stable in r²SCAN or might become so, and the hybrid hasn't tested any other charge. The valence-band top is the perfect cell's highest level, moved by r²SCAN's step from its k-point to the true top, and the gap of 2.8 eV is HSE06's by our DFT code. These values leave out spin–orbit coupling, which narrows the ground state's gap by 0.26 eV.", "As the Fermi level rises through the gap, the defect's charge goes from +1 to −1. (+1/−1) lies 2.40 eV above the valence-band top and 0.41 eV below the conduction-band bottom. It takes more than one electron at once (negative U), and there the charge 0 lies 0.40 eV higher by a hydrogen-like estimate.", "Counting from the valence-band top, the study from r²SCAN's energies, in the same gap, has (+1/−1) at 2.45 eV.", "At a charge of +1, it has 1 Sb at 2.13 Å, 1 Bi at 2.51 Å and 2 Ba at 2.80 to 2.86 Å, where O had 1 Sb at 2.00 Å, 1 Bi at 2.32 Å and 2 Ba at 2.84 to 2.86 Å. At a charge of −1, it has 1 Bi at 2.30 Å, 2 Ba at 2.57 Å, 1 Sb at 2.61 Å and 1 O at 2.75 Å, where O had 1 Sb at 2.00 Å, 1 Bi at 2.32 Å and 2 Ba at 2.84 to 2.86 Å, and lies 0.9 Å off the site.", "The remaining notes are on the crystal's structure and ground state.", "Without spin–orbit coupling, a wide gap in r²SCAN of an oxide of Bi is typically within about 10% of the measured edge of absorption."]}, "run_times": {"this_property": ["Our DFT code, r²SCAN single point (10 atoms, 4×4×4 k-mesh): 8 s on 4 vCPUs (AMD EPYC).", "Our DFT code, HSE06 single point with band energies (10 atoms, 4×4×4 k-mesh, bands at 3 k-points): 40 s on 16 vCPUs (AMD EPYC).", "Our DFT code, r²SCAN single point with band energies (10 atoms, 5×5×5 k-mesh, bands at 4 k-points): 10 s on 4 vCPUs (AMD EPYC).", "Our DFT code, r²SCAN DFPT Γ-point phonons, permittivity and Born charges with their ground state (10 atoms, 4×4×4 k-mesh, further k-points of its own for the field's response): 22 s on 16 vCPUs (AMD EPYC).", "pydefect, finite-size charge corrections, 16 runs: 2 to 4 s each on 4 vCPUs, summing to 37 s.", "Its runs, timed or not, include those on the perfect crystal, and the semilocal search for the defect's structures."]}}